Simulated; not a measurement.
{"formula": "RhPtP", "space_group": "F-43m", "property": "Bader charges", "method": {"name": "r²SCAN, with Bader's analysis of the density", "program": "our DFT code", "known_error": "In our tests on over 100 crystals, our DFT code's and VASP's mean charges of an element differed by 0.01 e in the median, and by about 0.3 e at most, in perchlorates, where our DFT code's match a calculation with all the electrons."}, "notes": ["A Bader charge is not an oxidation state: in a salt it's usually smaller, and in an alloy it also counts how the atoms share the space.", "Our own script averages the atoms' charges, and gives any maximum of the density on a bond between two like atoms of a non-metal or metalloid to those atoms.", "Electrons between the atoms, as in an electride, count as an atom's unless the density has a maximum there.", "The values leave out spin–orbit coupling."], "caution": "The crystal's structure or ground state is in some doubt; see the notes after the results.", "structure": {"cell": {"a": 5.598}, "sites": [["Rh", "4a", 0, 0, 0], ["Pt", "4b", 0.5, 0.5, 0.5], ["P", "4c", 0.25, 0.25, 0.25]], "relaxed_in": "r²SCAN", "starting_structure": "a calculated one from the Alexandria database"}, "values": {"mean_charges_e": {"Rh": 0.07, "Pt": -0.28, "P": 0.21}, "mean_basin_volumes_Å3": {"Rh": 14.9, "Pt": 17.6, "P": 11.4}}, "ground_state": {"method": "r²SCAN", "program": "our DFT code", "energy_above_hull_meV_per_atom": 72, "magnetic_order": "none"}, "notes_on_the_results": {"notes": ["The remaining notes are on the crystal's structure and ground state.", "Spin–orbit coupling takes the ground state's density of states at the Fermi level from 0.70 to 0.50 per eV per atom. So large a change may come from a sharp peak, and is then unreliable."]}, "run_times": {"this_property": ["Our DFT code, r²SCAN single point with Bader charges (3 atoms, 17×17×17 k-mesh): 9 s on 4 vCPUs (AMD EPYC)."]}}